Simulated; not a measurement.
{"formula": "Sr5Au2Bi", "space_group": "I4/mcm", "property": "Mössbauer parameters", "of": {"nucleus": "197Au"}, "method": {"name": "r²SCAN", "program": "dft", "known_error": "Those of linear gold(I) were 11 to 38% too small, and those of square-planar gold(III) up to 1.9 mm/s off, most of all where the measured one is near zero. These runs use the DFT code's usual PAW data, as the ground state did."}, "notes": ["The hyperfine field rests on the calculated magnetic order, leaves out its orbital and dipolar parts, which can be as large, and isn't given as a value. It has hardly been tested at this nucleus, and may be several times off.", "Spin–orbit coupling is left out, which can move the gradients at and beside Au and Bi. In our tests it moved some heavy elements' by next to nothing, and Bi's in Bi₂Se₃ by over half.", "The gradients are those of the magnetic state, whose order, uneven filling of the orbitals or slight distortion can give a site a gradient or an asymmetry that the structure's symmetry forbids.", "The line was fitted to shifts from −1.47 to +2.45 mm/s, so one outside that range may be further off."], "caution": "The crystal's structure or ground state is in some doubt; see the notes after the results.", "structure": {"cell": {"a": 8.489, "c": 15.583}, "sites": [["Sr", "4c", 0, 0, 0], ["Sr", "16l", 0.1688, 0.6688, 0.1376], ["Au", "8h", 0.3763, 0.8763, 0], ["Bi", "4a", 0, 0, 0.25]], "relaxed_in": "r²SCAN", "starting_structure": "a calculated one, made by putting other elements into a structure from the Materials Project or the Crystallography Open Database and relaxing it with the learned potential PET-OMat"}, "values": {"sites": {"Au": {"isomer_shift_mm_per_s": null, "quadrupole_splitting_mm_per_s": -1.18, "Vzz_1e21_V_per_m2": -11.1, "asymmetry": 0.19, "Vzz_axis": "at right angles to c (towards a neighbouring Au)", "contact_hyperfine_field_T": null}}}, "ground_state": {"method": "r²SCAN", "program": "dft", "energy_above_hull_meV_per_atom": 23, "magnetic_order": "ferromagnetic"}, "notes_on_the_results": {"notes": ["The parameters are for atoms at rest. Velocities are for the γ ray of 77.3 keV. The splitting has the sign of eQVzz, for the ground level's tabulated quadrupole moment Q of +547 mb (Stone, IAEA, INDC(NDS)-0833, 2021).", "At Au the isomer shift comes out as +6.36 mm/s.", "At Au the calculation gives a contact hyperfine field of +22.2 T, counted as positive along the crystal's net spin moment.", "By Löwdin's projections in the DFT code, Au's d orbitals hold 9.68 electrons, and dxy + dx²−y² − (dxz + dyz)/2 − dz² is 0.00, with z along the axis of Vzz. These counts move charge from anions to cations, so they compare only between sites with like neighbours, and to about 0.03 electron. A positive imbalance makes Vzz more positive, but uneven p orbitals, which aren't counted, often outweigh it.", "The isomer shift is against a source in Pt, from the density at the nucleus by a straight line that is fitted to the measured shifts of 12 sites. It misses those by nearly a fifth of their range, so the shift isn't given as a value.", "The remaining notes are on the crystal's structure and ground state.", "DFT often gives a metal weak moments that the real one lacks, so this one's may not be real."]}, "run_times": {"this_property": ["r²SCAN single point with electric field gradients (16 atoms, 392 k-points, spin-polarised): 3.6 min on 16 vCPUs (Intel Xeon).", "r²SCAN single point with electric field gradients on a coarser k-mesh as a check (16 atoms, 200 k-points, spin-polarised): 2.2 min on 4 vCPUs (Intel Xeon).", "r²SCAN single point (16 atoms, 200 k-points, spin-polarised): 47 s on 16 vCPUs (AMD EPYC).", "Together these used 79 vCPU-minutes."]}}